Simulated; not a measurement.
{"formula": "K2AgSb3O9", "space_group": "Pn-3", "property": "point defect", "of": {"defect": "F on O's site", "site": ["O", "12f", 0.612, 0.25, 0.25]}, "method": {"name": "r²SCAN supercell at one k-point, searched from several starting structures in PBEsol, corrected for its size, and set against HSE06's band edges", "program": "VASP 6.6.1, with our DFT code for the band edges and the permittivity, and pydefect 0.10.1 for the correction"}, "notes": ["The remaining notes are on the crystal's structure and ground state.", "r²SCAN puts Cu's and Ag's filled d levels too high, so such a compound's gap is typically 0.8 to 1.5 eV too narrow, and can close.", "With spin–orbit coupling a gap in r²SCAN is usually too narrow, so it needn't be nearer the real one than the gap without."], "caution": "Some of these results are doubtful; see the notes after them.", "values": {"host_band_gap_eV": 2.92, "stable_charges": [1, -1], "further_charges_may_be_stable": true, "transition_levels": [{"charges": "+1/-1", "above_valence_band_eV": 2.75, "below_conduction_band_eV": 0.16}], "formation_energy_with_fermi_level_at_valence_band_top_eV": {"+1": -1.22, "-1": 4.29}, "formation_energy_with_fermi_level_in_mid_gap_eV": 0.24, "growth_for_these_energies": {"favours_the_defect": "most", "chemical_potentials_from_elements_at_0_K_eV": {"F": -2.9, "O": -1.15}, "in_equilibrium_with": ["elemental Ag", "solid KSbO₃ from the Materials Project", "solid KSb₅O₁₃ from the Materials Project", "solid K₂Sb₂O₃F₆ (structure by analogy)"]}}, "structure": {"origin_choice": 2, "cell": {"a": 9.528}, "sites": [["K", "8e", 0.3976, 0.3976, 0.3976], ["Ag", "4b", 0, 0, 0], ["Sb", "12g", 0.0912, 0.75, 0.25], ["O", "12f", 0.612, 0.25, 0.25], ["O", "24h", 0.0393, 0.0897, 0.7506]], "relaxed_in": "r²SCAN", "starting_structure": "a guess, made by putting other elements into another crystal's structure, and relaxing or resizing it with learned potentials"}, "ground_state": {"method": "r²SCAN", "program": "our DFT code", "energy_above_hull_meV_per_atom": 0, "magnetic_order": "none"}, "notes_on_the_results": {"notes": ["Charges from +1 to −1 were calculated, in a supercell of 60 atoms whose images lie 9.5 Å apart. There, at one mean-value k-point, away from Γ, VASP relaxed eleven defect structures with PBEsol, and then, with r²SCAN, the best at each charge that the defect held. A relaxation stops, often at its first step in the second functional, once it is predicted to gain under 4 meV more in the first or 8 meV in the second, and that gain is counted. One that runs out of steps may have up to 50 meV left. The size correction (after Kumagai and Oba) uses a static permittivity of 9.4. Of two sites it is on the one that is lowest at a charge of +1, by 0.24 eV in PBEsol. Its other charges were started only there, and on another site its levels may differ.", "Aligned by the mean electrostatic potential, HSE06's valence-band top lies 0.93 eV below r²SCAN's, and its conduction-band bottom 0.31 eV above r²SCAN's, whose gap is 1.67 eV with the supercell's settings. These values leave out spin–orbit coupling, which narrows the ground state's gap by 0.10 eV. Unless it is said below, a deep level stays put while those edges move, so its depth changes by that edge's shift.", "The level (+1/−1) is where those two charges cross, but the charge 0 may be stable between them, since the search for a trapped electron found only one that has at most a quarter of its orbital on any one atom, and whose depth this method can't give. The charge of −1 may not be stable at all, since the state at a charge of 0 may lie lower.", "At a charge of +1, it has 2 Sb at 2.17 Å, 1 O at 2.61 Å and 2 K at 2.84 Å, where O had 2 Sb at 2.00 Å, 1 O at 2.63 Å and 2 K at 2.85 Å. At a charge of −1, it has 4 K at 2.41 to 2.47 Å, where O had 2 Sb at 2.00 Å and 2 K at 2.85 Å (of which 2 Sb are now 4.68 to 4.81 Å away), and lies 3.2 Å off the site.", "At a charge of −1 the extra electrons spread widely from each of the search's usual starting structures that settled in PBEsol, whose conduction band lies too low. So three distorted starting structures were relaxed again at a k-point where that band lies 1.24 eV higher. The lowest structure that kept those electrons localised was relaxed in r²SCAN at the usual k-point, and kept them there too.", "These further numbers aren't settled. A state at a charge of 0 isn't counted, since a carrier might trap itself more deeply. If it is counted, then by r²SCAN's own states, at +1, 0 and −1, (+1/0) lies 0.33 eV inside the conduction band. A carrier in a wide orbital is counted from its band edge there, and moves with it from r²SCAN to HSE06. The energy of an electron in a wide orbital depends on the cell. At its one k-point, the perfect crystal's lowest empty level lies 0.70 eV above the conduction-band bottom. At a charge of 0 the search for a trapped electron found one that is bound by 0.19 eV, but only 25% of it lies on its leading atom. The distortion that traps the electron costs 0.91 eV, so that its light would peak at 1.82 eV.", "F₂ and O₂ are taken as no richer than at 1000 K and 1 bar, and all else is at 0 K. With the Fermi level less than 1.22 eV above the valence-band top its energy is below zero, so it would form until it had pushed the Fermi level back.", "At a charge of −1 it has moved so far that it is really an interstitial beside a vacancy. Only the nearest neighbours are listed, so longer bonds may be left out. HSE06 often makes so wide a gap too narrow, by a few tenths of an eV or, in the widest, by over 2 eV, so levels may lie further from one edge or both than is given, and one just inside the true gap may be missed. The edges' error also passes into the formation energies of charged states, and of those with a shallow or localised carrier.", "The remaining notes are on the crystal's structure and ground state.", "The ground state's band edges weren't searched for again with spin–orbit coupling, so its gap with that may be too wide."], "on_the_method": {"known_error": "Twenty donors' levels were 0.15 eV from measured ones on average, but the seven deeper than 0.1 eV were 0.4 off and the worst 1.4; formation energies were 0.5 eV off for Schottky and Frenkel pairs, nearly all in halides, and a like calculation of neutral oxygen vacancies was 0.8 eV off."}}, "run_times": {"this_property": ["Our DFT code, r²SCAN single point (60 atoms, 3×3×3 k-mesh): 11 s on 16 vCPUs (Intel Xeon).", "Our DFT code, HSE06 single point (60 atoms, 2×2×2 k-mesh): 3.0 min on 32 vCPUs (Intel Xeon).", "Our DFT code, r²SCAN single point with band energies (60 atoms, 3×3×3 k-mesh, bands at 4 k-points): 13 s on 16 vCPUs (Intel Xeon).", "Our DFT code, r²SCAN DFPT Γ-point phonons, permittivity and Born charges with their ground state (60 atoms, 3×3×3 k-mesh, further k-points of its own for the field's response): 6.6 min on 16 vCPUs (Intel Xeon).", "pydefect, finite-size charge corrections, 14 runs: 2 to 4 s each on 4 vCPUs (Intel Xeon), summing to 32 s.", "Its runs, timed or not, include those on the perfect crystal, and any on an element, but not those behind its hull of competing phases."]}}